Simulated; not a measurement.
{"material": "amorphous Ti₀.₈La₀.₂O₁.₃₈N₀.₃₅ on 4H-SiC", "family": "amorphous insulators on GaN and silicon carbide", "design": {"channel": "4H-SiC", "host": "Ti", "guest": "La", "share": 0.2, "nitrogen": 0.2}, "what": "one periodic stack of amorphous Ti₀.₈La₀.₂O₁.₃₈N₀.₃₅ and 4H-SiC(0001), with two interfaces", "formula": "La7Ti29C120H24N15O58Si120", "method": "Quenched from the melt with the learned potential PET-MAD, and partly relaxed in r²SCAN with the channel's inner planes held. The barriers use this stack's line-up, HSE06 edges for the channel, and dielectric-dependent PBE0 edges for the vibrating glass. The channel is two mirrored halves, whose backs are capped with hydrogen and face each other across a gap.", "check_against_measurements": {"summary": "Barriers for holes were compared with 18 photoemission values from three groups, mostly of simple oxides on GaN. A change of insulator within one group's values was 0.63 eV off, against 1.03 eV for predicting no change, but among the metal oxides alone it was hardly better than predicting no change. Barriers for electrons failed the same check (1.6 eV off, no better than no change), and oxynitrides, the interface's own dipole and the other properties are unchecked.", "properties": {"barrier for holes": {"bar": "missed, with an error in a change of 0.63 eV, where 0.5 was allowed and predicting no change gives 1.03", "least_change_taken_as_resolved": "0.65 eV"}}, "failed": {"barrier for electrons": "an error in a change of 1.63 eV, against a bar of 0.50 and 1.60 for predicting no change"}}, "known_limit": "Against 12 measured cases on GaN and SiC, ten of this method's conduction edges were within about 0.8 eV, as often high as low. MgO's was about 3 eV too low, and that of an oxide of Al and Ti 1.5 eV too high. So a change in the barrier for electrons between insulators was no better than predicting none.", "caveats": ["By our own rule, a cell is partly crystallised if its cations' strongest Bragg peak is over half a perfect crystal's. Glassy ones have 0.15 to 0.4 of it, and some lie between.", "The hybrid's gaps of these glasses can miss those of real films by about 2 eV either way. Silica's is 9.9 eV against a measured 8.9 (Afanas'ev and Stesmans, 2000), and MgO's barriers on GaN are 2.3 eV for holes and 0.1 for electrons, against a measured 1.2 and 2.8 (Supardan and colleagues, 2019)."], "quench_ps": 13.8, "partly_crystallised": false, "strongest_bragg_peak_of_the_cations": 0.246, "barriers_ev": {"electrons": -1.132, "holes": 1.555}, "r2scan_gap_at_one_k_point_ev": 0.992, "largest_force_left_ev_angstrom": 0.049, "structure_from_learned_potential": {"lattice_angstrom": [[9.228, 5.328, 0.0], [-9.228, 5.328, 0.0], [0.0, 0.0, 43.446]], "sites_fractional": [["Si", 0.9966, 0.4998, 0.6297], ["Si", 0.1614, 0.8307, 0.6305], ["Si", 0.9983, 0.9978, 0.6323], ["Si", 0.1591, 0.333, 0.6304], ["Si", 0.3282, 0.6636, 0.6311], ["Si", 0.3292, 0.1649, 0.6338], ["Si", 0.4921, 0.4955, 0.6293], ["Si", 0.6599, 0.8255, 0.6316], ["Si", 0.4993, 0.9982, 0.6327], ["Si", 0.6653, 0.3357, 0.6284], ["Si", 0.829, 0.6645, 0.6293], ["Si", 0.83, 0.1682, 0.6309], ["C", 0.1644, 0.6662, 0.616], ["C", 0.3311, 0.9987, 0.6181], ["C", 0.1632, 0.166, 0.6177], ["C", 0.327, 0.4979, 0.6158], ["C", 0.496, 0.8307, 0.6171], ["C", 0.4934, 0.3296, 0.616], ["C", 0.661, 0.6623, 0.6153], ["C", 0.8295, 0.9976, 0.6184], ["C", 0.6632, 0.1645, 0.6161], ["C", 0.8333, 0.5014, 0.6148], ["C", 0.9973, 0.8332, 0.6159], ["C", 0.995, 0.3326, 0.6154], ["Si", 0.1665, 0.6668, 0.5727], ["Si", 0.3332, 0.0002, 0.5738], ["Si", 0.1663, 0.1664, 0.5737], ["Si", 0.3322, 0.4998, 0.5726], ["Si", 0.4992, 0.8329, 0.5734], ["Si", 0.4981, 0.3322, 0.5729], ["Si", 0.6656, 0.666, 0.5725], ["Si", 0.8327, 0.9994, 0.5738], ["Si", 0.6659, 0.1657, 0.573], ["Si", 0.8338, 0.5005, 0.5722], ["Si", 0.9999, 0.8338, 0.5728], ["Si", 0.999, 0.3332, 0.5725], ["C", 0.1667, 0.5, 0.5584], ["C", 0.3333, 0.8333, 0.5584], ["C", 0.1667, 1.0, 0.5584], ["C", 0.3333, 0.3333, 0.5584], ["C", 0.5, 0.6667, 0.5584], ["C", 0.5, 0.1667, 0.5584], ["C", 0.6667, 0.5, 0.5584], ["C", 0.8333, 0.8333, 0.5584], ["C", 0.6667, 1.0, 0.5584], ["C", 0.8333, 0.3333, 0.5584], ["C", 0.0, 0.6667, 0.5584], ["C", 0.0, 0.1667, 0.5584], ["Si", 0.1667, 0.5, 0.5149], ["Si", 0.3333, 0.8333, 0.5149], ["Si", 0.1667, 1.0, 0.5149], ["Si", 0.3333, 0.3333, 0.5149], ["Si", 0.5, 0.6667, 0.5149], ["Si", 0.5, 0.1667, 0.5149], ["Si", 0.6667, 0.5, 0.5149], ["Si", 0.8333, 0.8333, 0.5149], ["Si", 0.6667, 1.0, 0.5149], ["Si", 0.8333, 0.3333, 0.5149], ["Si", 0.0, 0.6667, 0.5149], ["Si", 0.0, 0.1667, 0.5149], ["C", 0.1667, 0.6667, 0.5003], ["C", 0.3333, 0.0, 0.5003], ["C", 0.1667, 0.1667, 0.5003], ["C", 0.3333, 0.5, 0.5003], ["C", 0.5, 0.8333, 0.5003], ["C", 0.5, 0.3333, 0.5003], ["C", 0.6667, 0.6667, 0.5003], ["C", 0.8333, 0.0, 0.5003], ["C", 0.6667, 0.1667, 0.5003], ["C", 0.8333, 0.5, 0.5003], ["C", 0.0, 0.8333, 0.5003], ["C", 0.0, 0.3333, 0.5003], ["Si", 0.1667, 0.6667, 0.4569], ["Si", 0.3333, 0.0, 0.4569], ["Si", 0.1667, 0.1667, 0.4569], ["Si", 0.3333, 0.5, 0.4569], ["Si", 0.5, 0.8333, 0.4569], ["Si", 0.5, 0.3333, 0.4569], ["Si", 0.6667, 0.6667, 0.4569], ["Si", 0.8333, 0.0, 0.4569], ["Si", 0.6667, 0.1667, 0.4569], ["Si", 0.8333, 0.5, 0.4569], ["Si", 0.0, 0.8333, 0.4569], ["Si", 0.0, 0.3333, 0.4569], ["C", 1.0, 0.5, 0.4425], ["C", 0.1667, 0.8333, 0.4425], ["C", 0.0, 0.0, 0.4425], ["C", 0.1667, 0.3333, 0.4425], ["C", 0.3333, 0.6667, 0.4425], ["C", 0.3333, 0.1667, 0.4425], ["C", 0.5, 0.5, 0.4425], ["C", 0.6667, 0.8333, 0.4425], ["C", 0.5, 1.0, 0.4425], ["C", 0.6667, 0.3333, 0.4425], ["C", 0.8333, 0.6667, 0.4425], ["C", 0.8333, 0.1667, 0.4425], ["Si", 1.0, 0.5, 0.3989], ["Si", 0.1667, 0.8333, 0.3989], ["Si", 0.0, 0.0, 0.3989], ["Si", 0.1667, 0.3333, 0.3989], ["Si", 0.3333, 0.6667, 0.3989], ["Si", 0.3333, 0.1667, 0.3989], ["Si", 0.5, 0.5, 0.3989], ["Si", 0.6667, 0.8333, 0.3989], ["Si", 0.5, 1.0, 0.3989], ["Si", 0.6667, 0.3333, 0.3989], ["Si", 0.8333, 0.6667, 0.3989], ["Si", 0.8333, 0.1667, 0.3989], ["C", 0.1667, 0.6667, 0.3844], ["C", 0.3333, 0.0, 0.3844], ["C", 0.1667, 0.1667, 0.3844], ["C", 0.3333, 0.5, 0.3844], ["C", 0.5, 0.8333, 0.3844], ["C", 0.5, 0.3333, 0.3844], ["C", 0.6667, 0.6667, 0.3844], ["C", 0.8333, 0.0, 0.3844], ["C", 0.6667, 0.1667, 0.3844], ["C", 0.8333, 0.5, 0.3844], ["C", 0.0, 0.8333, 0.3844], ["C", 0.0, 0.3333, 0.3844], ["H", 0.1667, 0.6667, 0.3598], ["H", 0.3333, 0.0, 0.3598], ["H", 0.1667, 0.1667, 0.3598], ["H", 0.3333, 0.5, 0.3598], ["H", 0.5, 0.8333, 0.3598], ["H", 0.5, 0.3333, 0.3598], ["H", 0.6667, 0.6667, 0.3598], ["H", 0.8333, 0.0, 0.3598], ["H", 0.6667, 0.1667, 0.3598], ["H", 0.8333, 0.5, 0.3598], ["H", 0.0, 0.8333, 0.3598], ["H", 0.0, 0.3333, 0.3598], ["Si", 0.9998, 0.504, 0.9987], ["Si", 0.167, 0.8368, 1.0], ["Si", 0.0001, 0.0034, 0.0003], ["Si", 0.1633, 0.3345, 0.9987], ["Si", 0.3333, 0.6682, 0.9992], ["Si", 0.3354, 0.1695, 0.9994], ["Si", 0.5051, 0.5065, 0.999], ["Si", 0.6674, 0.8362, 0.9999], ["Si", 0.5001, 0.9999, 0.9997], ["Si", 0.6705, 0.3398, 0.998], ["Si", 0.8327, 0.669, 0.9991], ["Si", 0.8308, 0.1708, 0.9989], ["C", 0.1677, 0.6698, 0.0137], ["C", 0.3333, 0.0024, 0.014], ["C", 0.1681, 0.1695, 0.0139], ["C", 0.3334, 0.5011, 0.0132], ["C", 0.4995, 0.8332, 0.0147], ["C", 0.5013, 0.3364, 0.013], ["C", 0.6692, 0.6706, 0.0146], ["C", 0.834, 0.0041, 0.0138], ["C", 0.665, 0.1699, 0.0138], ["C", 0.8346, 0.5043, 0.0141], ["C", 0.9997, 0.8355, 0.0138], ["C", 0.9989, 0.3367, 0.0137], ["Si", 0.167, 0.6671, 0.0576], ["Si", 0.3334, 0.0005, 0.0578], ["Si", 0.1671, 0.1674, 0.0577], ["Si", 0.3333, 0.5003, 0.0573], ["Si", 0.4998, 0.833, 0.0579], ["Si", 0.5003, 0.3337, 0.0573], ["Si", 0.6672, 0.6671, 0.0579], ["Si", 0.8333, 0.0008, 0.0576], ["Si", 0.6665, 0.1675, 0.0574], ["Si", 0.8334, 0.5006, 0.0575], ["Si", 0.9996, 0.8333, 0.0578], ["Si", 0.9997, 0.3341, 0.0574], ["C", 0.1667, 0.5, 0.0723], ["C", 0.3333, 0.8333, 0.0723], ["C", 0.1667, 1.0, 0.0723], ["C", 0.3333, 0.3333, 0.0723], ["C", 0.5, 0.6667, 0.0723], ["C", 0.5, 0.1667, 0.0723], ["C", 0.6667, 0.5, 0.0723], ["C", 0.8333, 0.8333, 0.0723], ["C", 0.6667, 1.0, 0.0723], ["C", 0.8333, 0.3333, 0.0723], ["C", 0.0, 0.6667, 0.0723], ["C", 0.0, 0.1667, 0.0723], ["Si", 0.1667, 0.5, 0.1159], ["Si", 0.3333, 0.8333, 0.1159], ["Si", 0.1667, 1.0, 0.1159], ["Si", 0.3333, 0.3333, 0.1159], ["Si", 0.5, 0.6667, 0.1159], ["Si", 0.5, 0.1667, 0.1159], ["Si", 0.6667, 0.5, 0.1159], ["Si", 0.8333, 0.8333, 0.1159], ["Si", 0.6667, 1.0, 0.1159], ["Si", 0.8333, 0.3333, 0.1159], ["Si", 0.0, 0.6667, 0.1159], ["Si", 0.0, 0.1667, 0.1159], ["C", 0.1667, 0.6667, 0.1304], ["C", 0.3333, 0.0, 0.1304], ["C", 0.1667, 0.1667, 0.1304], ["C", 0.3333, 0.5, 0.1304], ["C", 0.5, 0.8333, 0.1304], ["C", 0.5, 0.3333, 0.1304], ["C", 0.6667, 0.6667, 0.1304], ["C", 0.8333, 0.0, 0.1304], ["C", 0.6667, 0.1667, 0.1304], ["C", 0.8333, 0.5, 0.1304], ["C", 0.0, 0.8333, 0.1304], ["C", 0.0, 0.3333, 0.1304], ["Si", 0.1667, 0.6667, 0.1739], ["Si", 0.3333, 0.0, 0.1739], ["Si", 0.1667, 0.1667, 0.1739], ["Si", 0.3333, 0.5, 0.1739], ["Si", 0.5, 0.8333, 0.1739], ["Si", 0.5, 0.3333, 0.1739], ["Si", 0.6667, 0.6667, 0.1739], ["Si", 0.8333, 0.0, 0.1739], ["Si", 0.6667, 0.1667, 0.1739], ["Si", 0.8333, 0.5, 0.1739], ["Si", 0.0, 0.8333, 0.1739], ["Si", 0.0, 0.3333, 0.1739], ["C", 1.0, 0.5, 0.1882], ["C", 0.1667, 0.8333, 0.1882], ["C", 0.0, 0.0, 0.1882], ["C", 0.1667, 0.3333, 0.1882], ["C", 0.3333, 0.6667, 0.1882], ["C", 0.3333, 0.1667, 0.1882], ["C", 0.5, 0.5, 0.1882], ["C", 0.6667, 0.8333, 0.1882], ["C", 0.5, 1.0, 0.1882], ["C", 0.6667, 0.3333, 0.1882], ["C", 0.8333, 0.6667, 0.1882], ["C", 0.8333, 0.1667, 0.1882], ["Si", 1.0, 0.5, 0.2318], ["Si", 0.1667, 0.8333, 0.2318], ["Si", 0.0, 0.0, 0.2318], ["Si", 0.1667, 0.3333, 0.2318], ["Si", 0.3333, 0.6667, 0.2318], ["Si", 0.3333, 0.1667, 0.2318], ["Si", 0.5, 0.5, 0.2318], ["Si", 0.6667, 0.8333, 0.2318], ["Si", 0.5, 1.0, 0.2318], ["Si", 0.6667, 0.3333, 0.2318], ["Si", 0.8333, 0.6667, 0.2318], ["Si", 0.8333, 0.1667, 0.2318], ["C", 0.1667, 0.6667, 0.2463], ["C", 0.3333, 0.0, 0.2463], ["C", 0.1667, 0.1667, 0.2463], ["C", 0.3333, 0.5, 0.2463], ["C", 0.5, 0.8333, 0.2463], ["C", 0.5, 0.3333, 0.2463], ["C", 0.6667, 0.6667, 0.2463], ["C", 0.8333, 0.0, 0.2463], ["C", 0.6667, 0.1667, 0.2463], ["C", 0.8333, 0.5, 0.2463], ["C", 0.0, 0.8333, 0.2463], ["C", 0.0, 0.3333, 0.2463], ["H", 0.1667, 0.6667, 0.271], ["H", 0.3333, 0.0, 0.271], ["H", 0.1667, 0.1667, 0.271], ["H", 0.3333, 0.5, 0.271], ["H", 0.5, 0.8333, 0.271], ["H", 0.5, 0.3333, 0.271], ["H", 0.6667, 0.6667, 0.271], ["H", 0.8333, 0.0, 0.271], ["H", 0.6667, 0.1667, 0.271], ["H", 0.8333, 0.5, 0.271], ["H", 0.0, 0.8333, 0.271], ["H", 0.0, 0.3333, 0.271], ["O", 0.7922, 0.7874, 0.7166], ["N", 0.9748, 0.2545, 0.8458], ["Ti", 0.1424, 0.6684, 0.6959], ["Ti", 0.9541, 0.8216, 0.6955], ["O", 0.3757, 0.1508, 0.8052], ["Ti", 0.856, 0.0838, 0.8266], ["O", 0.1549, 0.3273, 0.9613], ["Ti", 0.1506, 0.6844, 0.9373], ["O", 0.2222, 0.2103, 0.8442], ["O", 0.6501, 0.4807, 0.7172], ["O", 0.2865, 0.5309, 0.7704], ["Ti", 0.7995, 0.2485, 0.7583], ["O", 0.6307, 0.986, 0.9069], ["O", 0.8445, 0.1918, 0.6686], ["O", 0.7842, 0.1928, 0.8011], ["N", 0.5366, 0.4769, 0.7845], ["O", 0.0079, 0.9891, 0.6703], ["N", 0.3236, 0.1602, 0.6735], ["O", 0.1638, 0.1612, 0.9131], ["Ti", 0.2855, 0.8875, 0.8779], ["O", 0.1076, 0.9434, 0.789], ["N", 0.5427, 0.6941, 0.9048], ["O", 0.1714, 0.9325, 0.902], ["O", 0.6309, 0.7617, 0.8494], ["O", 0.7839, 0.358, 0.9004], ["La", 0.561, 0.2073, 0.702], ["O", 0.2967, 0.7772, 0.7258], ["Ti", 0.9542, 0.3829, 0.8193], ["Ti", 0.1152, 0.3196, 0.7575], ["Ti", 0.5074, 0.841, 0.9403], ["O", 0.8764, 0.4758, 0.8372], ["O", 0.8344, 0.657, 0.7729], ["N", 0.8206, 0.672, 0.6681], ["La", 0.3418, 0.415, 0.9268], ["O", 0.5151, 0.3445, 0.8865], ["O", 0.2295, 0.3097, 0.7211], ["O", 0.5896, 0.7998, 0.7668], ["Ti", 0.6526, 0.6307, 0.692], ["Ti", 0.4901, 0.6139, 0.7641], ["O", 0.0089, 0.0068, 0.9619], ["O", 0.6782, 0.0115, 0.8463], ["O", 0.1634, 0.8432, 0.9612], ["Ti", 0.4144, 0.2768, 0.7743], ["O", 0.638, 0.0921, 0.7441], ["Ti", 0.2013, 0.6382, 0.7564], ["La", 0.562, 0.1667, 0.9237], ["O", 0.3137, 0.6518, 0.6693], ["N", 0.7179, 0.3686, 0.7709], ["Ti", 0.8334, 0.5063, 0.9354], ["Ti", 0.7237, 0.4393, 0.871], ["Ti", 0.0223, 0.7932, 0.7623], ["Ti", 0.2227, 0.1347, 0.7087], ["Ti", 0.1879, 0.379, 0.8566], ["O", 0.3478, 0.7982, 0.7895], ["Ti", 0.7005, 0.494, 0.8031], ["Ti", 0.3089, 0.4917, 0.6972], ["Ti", 0.9715, 0.3321, 0.6963], ["O", 0.8258, 0.1732, 0.9616], ["Ti", 0.1206, 0.0985, 0.8081], ["N", 0.4762, 0.6114, 0.72], ["La", 0.5234, 0.0361, 0.8121], ["O", 0.1475, 0.3456, 0.668], ["O", 0.5126, 0.9995, 0.6702], ["N", 0.7417, 0.591, 0.899], ["O", 0.1612, 0.516, 0.8297], ["O", 0.391, 0.8086, 0.8488], ["O", 0.9487, 0.2146, 0.7311], ["N", 0.664, 0.8316, 0.9603], ["N", 0.0035, 0.5263, 0.959], ["O", 0.3431, 0.8015, 0.908], ["O", 0.477, 0.4987, 0.6671], ["La", 0.5676, 0.8728, 0.7146], ["O", 0.6442, 0.8005, 0.6688], ["O", 0.3318, 0.1609, 0.96], ["O", 0.9912, 0.1443, 0.7879], ["O", 0.0905, 0.6815, 0.7839], ["O", 0.3281, 0.6707, 0.9602], ["O", 0.3787, 0.1804, 0.7369], ["O", 0.6024, 0.326, 0.8331], ["O", 0.9533, 0.9825, 0.8338], ["O", 0.2402, 0.2656, 0.7793], ["O", 0.0914, 0.9507, 0.7273], ["O", 0.0292, 0.652, 0.9069], ["O", 0.1418, 0.8091, 0.6684], ["Ti", 0.8039, 0.5127, 0.7391], ["Ti", 0.1634, 0.0305, 0.9378], ["N", 0.146, 0.5003, 0.7184], ["O", 0.6737, 0.3521, 0.6646], ["O", 0.1481, 0.3963, 0.8943], ["O", 0.8277, 0.6696, 0.9603], ["Ti", 0.4147, 0.2323, 0.852], ["La", 0.931, 0.1463, 0.9217], ["La", 0.9421, 0.7987, 0.8702], ["O", 0.15, 0.8032, 0.8448], ["O", 0.0101, 0.4069, 0.7745], ["O", 0.8345, 0.3658, 0.7189], ["N", 0.4946, 0.984, 0.9608], ["N", 0.4208, 0.0707, 0.8642], ["Ti", 0.5564, 0.8485, 0.8748], ["O", 0.73, 0.5969, 0.8413], ["O", 0.8559, 0.8879, 0.9088], ["O", 0.5185, 0.5198, 0.9617], ["Ti", 0.7183, 0.7325, 0.9313], ["Ti", 0.5794, 0.5992, 0.8713], ["Ti", 0.2289, 0.7132, 0.8216], ["N", 0.0034, 0.6725, 0.724], ["N", 0.6877, 0.3621, 0.9586], ["O", 0.3916, 0.4749, 0.8583], ["O", 0.0062, 0.5035, 0.6679]]}, "structure_after_r2scan": {"lattice_angstrom": [[9.228, 5.328, 0.0], [-9.228, 5.328, 0.0], [0.0, 0.0, 43.446]], "sites_fractional": [["Si", 0.9987, 0.4985, 0.6299], ["Si", 0.1632, 0.8292, 0.6308], ["Si", 0.0002, 0.997, 0.6321], ["Si", 0.1609, 0.3311, 0.6304], ["Si", 0.3309, 0.6631, 0.6312], ["Si", 0.3323, 0.1638, 0.6335], ["Si", 0.4947, 0.4951, 0.6294], ["Si", 0.6629, 0.8254, 0.6319], ["Si", 0.5009, 0.9965, 0.6327], ["Si", 0.6673, 0.3358, 0.6287], ["Si", 0.8315, 0.6634, 0.6294], ["Si", 0.8315, 0.1671, 0.6312], ["C", 0.1663, 0.6651, 0.6164], ["C", 0.3326, 0.997, 0.6183], ["C", 0.1654, 0.1651, 0.6179], ["C", 0.329, 0.497, 0.6162], ["C", 0.4985, 0.8298, 0.6174], ["C", 0.4958, 0.3295, 0.6161], ["C", 0.6634, 0.6621, 0.6157], ["C", 0.8314, 0.9971, 0.6186], ["C", 0.6647, 0.1643, 0.6166], ["C", 0.8355, 0.5003, 0.615], ["C", 0.9994, 0.8324, 0.6161], ["C", 0.9968, 0.3314, 0.6157], ["Si", 0.1668, 0.6665, 0.5728], ["Si", 0.3334, 0.9997, 0.5738], ["Si", 0.1667, 0.1663, 0.5735], ["Si", 0.3324, 0.4996, 0.5727], ["Si", 0.4996, 0.8327, 0.5734], ["Si", 0.4984, 0.3321, 0.5729], ["Si", 0.666, 0.6659, 0.5726], ["Si", 0.8329, 0.9994, 0.5737], ["Si", 0.6662, 0.1657, 0.5731], ["Si", 0.8342, 0.5004, 0.5722], ["Si", 0.0001, 0.8334, 0.5728], ["Si", 0.9992, 0.3329, 0.5726], ["C", 0.1667, 0.5, 0.5584], ["C", 0.3333, 0.8333, 0.5584], ["C", 0.1667, 1.0, 0.5584], ["C", 0.3333, 0.3333, 0.5584], ["C", 0.5, 0.6667, 0.5584], ["C", 0.5, 0.1667, 0.5584], ["C", 0.6667, 0.5, 0.5584], ["C", 0.8333, 0.8333, 0.5584], ["C", 0.6667, 1.0, 0.5584], ["C", 0.8333, 0.3333, 0.5584], ["C", 0.0, 0.6667, 0.5584], ["C", 0.0, 0.1667, 0.5584], ["Si", 0.1667, 0.5, 0.5149], ["Si", 0.3333, 0.8333, 0.5149], ["Si", 0.1667, 1.0, 0.5149], ["Si", 0.3333, 0.3333, 0.5149], ["Si", 0.5, 0.6667, 0.5149], ["Si", 0.5, 0.1667, 0.5149], ["Si", 0.6667, 0.5, 0.5149], ["Si", 0.8333, 0.8333, 0.5149], ["Si", 0.6667, 1.0, 0.5149], ["Si", 0.8333, 0.3333, 0.5149], ["Si", 0.0, 0.6667, 0.5149], ["Si", 0.0, 0.1667, 0.5149], ["C", 0.1667, 0.6667, 0.5003], ["C", 0.3333, 0.0, 0.5003], ["C", 0.1667, 0.1667, 0.5003], ["C", 0.3333, 0.5, 0.5003], ["C", 0.5, 0.8333, 0.5003], ["C", 0.5, 0.3333, 0.5003], ["C", 0.6667, 0.6667, 0.5003], ["C", 0.8333, 0.0, 0.5003], ["C", 0.6667, 0.1667, 0.5003], ["C", 0.8333, 0.5, 0.5003], ["C", 0.0, 0.8333, 0.5003], ["C", 0.0, 0.3333, 0.5003], ["Si", 0.1667, 0.6667, 0.4569], ["Si", 0.3333, 0.0, 0.4569], ["Si", 0.1667, 0.1667, 0.4569], ["Si", 0.3333, 0.5, 0.4569], ["Si", 0.5, 0.8333, 0.4569], ["Si", 0.5, 0.3333, 0.4569], ["Si", 0.6667, 0.6667, 0.4569], ["Si", 0.8333, 0.0, 0.4569], ["Si", 0.6667, 0.1667, 0.4569], ["Si", 0.8333, 0.5, 0.4569], ["Si", 0.0, 0.8333, 0.4569], ["Si", 0.0, 0.3333, 0.4569], ["C", 1.0, 0.5, 0.4425], ["C", 0.1667, 0.8333, 0.4425], ["C", 0.0, 0.0, 0.4425], ["C", 0.1667, 0.3333, 0.4425], ["C", 0.3333, 0.6667, 0.4425], ["C", 0.3333, 0.1667, 0.4425], ["C", 0.5, 0.5, 0.4425], ["C", 0.6667, 0.8333, 0.4425], ["C", 0.5, 1.0, 0.4425], ["C", 0.6667, 0.3333, 0.4425], ["C", 0.8333, 0.6667, 0.4425], ["C", 0.8333, 0.1667, 0.4425], ["Si", 1.0, 0.5, 0.3989], ["Si", 0.1667, 0.8333, 0.3989], ["Si", 0.0, 0.0, 0.3989], ["Si", 0.1667, 0.3333, 0.3989], ["Si", 0.3333, 0.6667, 0.3989], ["Si", 0.3333, 0.1667, 0.3989], ["Si", 0.5, 0.5, 0.3989], ["Si", 0.6667, 0.8333, 0.3989], ["Si", 0.5, 1.0, 0.3989], ["Si", 0.6667, 0.3333, 0.3989], ["Si", 0.8333, 0.6667, 0.3989], ["Si", 0.8333, 0.1667, 0.3989], ["C", 0.1667, 0.6667, 0.3844], ["C", 0.3333, 0.0, 0.3844], ["C", 0.1667, 0.1667, 0.3844], ["C", 0.3333, 0.5, 0.3844], ["C", 0.5, 0.8333, 0.3844], ["C", 0.5, 0.3333, 0.3844], ["C", 0.6667, 0.6667, 0.3844], ["C", 0.8333, 0.0, 0.3844], ["C", 0.6667, 0.1667, 0.3844], ["C", 0.8333, 0.5, 0.3844], ["C", 0.0, 0.8333, 0.3844], ["C", 0.0, 0.3333, 0.3844], ["H", 0.1667, 0.6667, 0.3598], ["H", 0.3333, 0.0, 0.3598], ["H", 0.1667, 0.1667, 0.3598], ["H", 0.3333, 0.5, 0.3598], ["H", 0.5, 0.8333, 0.3598], ["H", 0.5, 0.3333, 0.3598], ["H", 0.6667, 0.6667, 0.3598], ["H", 0.8333, 0.0, 0.3598], ["H", 0.6667, 0.1667, 0.3598], ["H", 0.8333, 0.5, 0.3598], ["H", 0.0, 0.8333, 0.3598], ["H", 0.0, 0.3333, 0.3598], ["Si", 0.0012, 0.5036, 0.9993], ["Si", 0.1677, 0.836, 0.0006], ["Si", 0.002, 0.003, 0.0009], ["Si", 0.1646, 0.3339, 0.9991], ["Si", 0.3339, 0.6672, 0.9999], ["Si", 0.3361, 0.1683, 1.0], ["Si", 0.5047, 0.5045, 0.9998], ["Si", 0.668, 0.8343, 0.0004], ["Si", 0.5017, 0.9992, 0.9999], ["Si", 0.6713, 0.3384, 0.9985], ["Si", 0.8332, 0.6679, 0.9999], ["Si", 0.8325, 0.1695, 0.9992], ["C", 0.1687, 0.6695, 0.0142], ["C", 0.3346, 0.0017, 0.0142], ["C", 0.1693, 0.1692, 0.0142], ["C", 0.3338, 0.5004, 0.0135], ["C", 0.5005, 0.8326, 0.0149], ["C", 0.502, 0.3351, 0.0134], ["C", 0.6693, 0.6689, 0.015], ["C", 0.8351, 0.003, 0.014], ["C", 0.6667, 0.169, 0.0139], ["C", 0.8354, 0.5034, 0.0145], ["C", 0.0003, 0.8347, 0.0141], ["C", 0.0, 0.3358, 0.0138], ["Si", 0.167, 0.667, 0.0578], ["Si", 0.3337, 0.0003, 0.0578], ["Si", 0.1674, 0.1674, 0.0578], ["Si", 0.3333, 0.5, 0.0574], ["Si", 0.4999, 0.8328, 0.058], ["Si", 0.5003, 0.3333, 0.0574], ["Si", 0.6671, 0.6669, 0.058], ["Si", 0.8335, 0.0005, 0.0577], ["Si", 0.6667, 0.1673, 0.0575], ["Si", 0.8335, 0.5003, 0.0578], ["Si", 0.9997, 0.8331, 0.0579], ["Si", 0.9998, 0.3339, 0.0574], ["C", 0.1667, 0.5, 0.0723], ["C", 0.3333, 0.8333, 0.0723], ["C", 0.1667, 1.0, 0.0723], ["C", 0.3333, 0.3333, 0.0723], ["C", 0.5, 0.6667, 0.0723], ["C", 0.5, 0.1667, 0.0723], ["C", 0.6667, 0.5, 0.0723], ["C", 0.8333, 0.8333, 0.0723], ["C", 0.6667, 1.0, 0.0723], ["C", 0.8333, 0.3333, 0.0723], ["C", 0.0, 0.6667, 0.0723], ["C", 0.0, 0.1667, 0.0723], ["Si", 0.1667, 0.5, 0.1159], ["Si", 0.3333, 0.8333, 0.1159], ["Si", 0.1667, 1.0, 0.1159], ["Si", 0.3333, 0.3333, 0.1159], ["Si", 0.5, 0.6667, 0.1159], ["Si", 0.5, 0.1667, 0.1159], ["Si", 0.6667, 0.5, 0.1159], ["Si", 0.8333, 0.8333, 0.1159], ["Si", 0.6667, 1.0, 0.1159], ["Si", 0.8333, 0.3333, 0.1159], ["Si", 0.0, 0.6667, 0.1159], ["Si", 0.0, 0.1667, 0.1159], ["C", 0.1667, 0.6667, 0.1304], ["C", 0.3333, 0.0, 0.1304], ["C", 0.1667, 0.1667, 0.1304], ["C", 0.3333, 0.5, 0.1304], ["C", 0.5, 0.8333, 0.1304], ["C", 0.5, 0.3333, 0.1304], ["C", 0.6667, 0.6667, 0.1304], ["C", 0.8333, 0.0, 0.1304], ["C", 0.6667, 0.1667, 0.1304], ["C", 0.8333, 0.5, 0.1304], ["C", 0.0, 0.8333, 0.1304], ["C", 0.0, 0.3333, 0.1304], ["Si", 0.1667, 0.6667, 0.1739], ["Si", 0.3333, 0.0, 0.1739], ["Si", 0.1667, 0.1667, 0.1739], ["Si", 0.3333, 0.5, 0.1739], ["Si", 0.5, 0.8333, 0.1739], ["Si", 0.5, 0.3333, 0.1739], ["Si", 0.6667, 0.6667, 0.1739], ["Si", 0.8333, 0.0, 0.1739], ["Si", 0.6667, 0.1667, 0.1739], ["Si", 0.8333, 0.5, 0.1739], ["Si", 0.0, 0.8333, 0.1739], ["Si", 0.0, 0.3333, 0.1739], ["C", 1.0, 0.5, 0.1882], ["C", 0.1667, 0.8333, 0.1882], ["C", 0.0, 0.0, 0.1882], ["C", 0.1667, 0.3333, 0.1882], ["C", 0.3333, 0.6667, 0.1882], ["C", 0.3333, 0.1667, 0.1882], ["C", 0.5, 0.5, 0.1882], ["C", 0.6667, 0.8333, 0.1882], ["C", 0.5, 1.0, 0.1882], ["C", 0.6667, 0.3333, 0.1882], ["C", 0.8333, 0.6667, 0.1882], ["C", 0.8333, 0.1667, 0.1882], ["Si", 1.0, 0.5, 0.2318], ["Si", 0.1667, 0.8333, 0.2318], ["Si", 0.0, 0.0, 0.2318], ["Si", 0.1667, 0.3333, 0.2318], ["Si", 0.3333, 0.6667, 0.2318], ["Si", 0.3333, 0.1667, 0.2318], ["Si", 0.5, 0.5, 0.2318], ["Si", 0.6667, 0.8333, 0.2318], ["Si", 0.5, 1.0, 0.2318], ["Si", 0.6667, 0.3333, 0.2318], ["Si", 0.8333, 0.6667, 0.2318], ["Si", 0.8333, 0.1667, 0.2318], ["C", 0.1667, 0.6667, 0.2463], ["C", 0.3333, 0.0, 0.2463], ["C", 0.1667, 0.1667, 0.2463], ["C", 0.3333, 0.5, 0.2463], ["C", 0.5, 0.8333, 0.2463], ["C", 0.5, 0.3333, 0.2463], ["C", 0.6667, 0.6667, 0.2463], ["C", 0.8333, 0.0, 0.2463], ["C", 0.6667, 0.1667, 0.2463], ["C", 0.8333, 0.5, 0.2463], ["C", 0.0, 0.8333, 0.2463], ["C", 0.0, 0.3333, 0.2463], ["H", 0.1667, 0.6667, 0.271], ["H", 0.3333, 0.0, 0.271], ["H", 0.1667, 0.1667, 0.271], ["H", 0.3333, 0.5, 0.271], ["H", 0.5, 0.8333, 0.271], ["H", 0.5, 0.3333, 0.271], ["H", 0.6667, 0.6667, 0.271], ["H", 0.8333, 0.0, 0.271], ["H", 0.6667, 0.1667, 0.271], ["H", 0.8333, 0.5, 0.271], ["H", 0.0, 0.8333, 0.271], ["H", 0.0, 0.3333, 0.271], ["O", 0.8021, 0.7812, 0.7173], ["N", 0.9851, 0.2501, 0.8455], ["Ti", 0.1495, 0.6649, 0.6955], ["Ti", 0.9649, 0.8242, 0.6949], ["O", 0.392, 0.15, 0.8046], ["Ti", 0.8722, 0.0821, 0.825], ["O", 0.1578, 0.3279, 0.9615], ["Ti", 0.1527, 0.6858, 0.9373], ["O", 0.2404, 0.2135, 0.8434], ["O", 0.6544, 0.4777, 0.7188], ["O", 0.2994, 0.5289, 0.7709], ["Ti", 0.8124, 0.2464, 0.7573], ["O", 0.6333, 0.9825, 0.9064], ["O", 0.8448, 0.1882, 0.6693], ["O", 0.7992, 0.1893, 0.8002], ["N", 0.5485, 0.476, 0.786], ["O", 0.0108, 0.9873, 0.6703], ["N", 0.3317, 0.1607, 0.6736], ["O", 0.17, 0.1603, 0.9133], ["Ti", 0.2944, 0.8841, 0.8783], ["O", 0.1222, 0.9408, 0.7887], ["N", 0.5502, 0.6925, 0.9055], ["O", 0.1831, 0.933, 0.9023], ["O", 0.675, 0.7727, 0.854], ["O", 0.7906, 0.3567, 0.9012], ["La", 0.573, 0.2047, 0.701], ["O", 0.3056, 0.7747, 0.7264], ["Ti", 0.9666, 0.3798, 0.819], ["Ti", 0.1286, 0.3169, 0.7571], ["Ti", 0.5086, 0.8383, 0.9404], ["O", 0.8894, 0.4698, 0.8383], ["O", 0.8493, 0.6547, 0.7735], ["N", 0.8276, 0.6684, 0.6687], ["La", 0.3464, 0.4128, 0.9271], ["O", 0.524, 0.3466, 0.8849], ["O", 0.2427, 0.309, 0.721], ["O", 0.5984, 0.7971, 0.7675], ["Ti", 0.6641, 0.6279, 0.6922], ["Ti", 0.5029, 0.6122, 0.7641], ["O", 0.0145, 0.0079, 0.9626], ["O", 0.6911, 0.007, 0.8444], ["O", 0.1659, 0.8429, 0.9618], ["Ti", 0.4316, 0.2774, 0.7737], ["O", 0.6481, 0.0887, 0.7448], ["Ti", 0.214, 0.6339, 0.7561], ["La", 0.5662, 0.1656, 0.9239], ["O", 0.3195, 0.6516, 0.6699], ["N", 0.7338, 0.3689, 0.7714], ["Ti", 0.8358, 0.5034, 0.9359], ["Ti", 0.7351, 0.4361, 0.8704], ["Ti", 0.0361, 0.7885, 0.7623], ["Ti", 0.2365, 0.1334, 0.7091], ["Ti", 0.2012, 0.3792, 0.8564], ["O", 0.3617, 0.7979, 0.7904], ["Ti", 0.7157, 0.4943, 0.8032], ["Ti", 0.3211, 0.4901, 0.6965], ["Ti", 0.984, 0.3295, 0.6953], ["O", 0.8294, 0.1706, 0.9618], ["Ti", 0.1387, 0.0989, 0.8073], ["N", 0.4829, 0.6088, 0.7204], ["La", 0.5383, 0.03, 0.8097], ["O", 0.1484, 0.34, 0.6684], ["O", 0.514, 0.996, 0.6704], ["N", 0.7461, 0.5883, 0.9001], ["O", 0.1717, 0.5133, 0.8301], ["O", 0.4041, 0.8036, 0.8501], ["O", 0.9596, 0.2135, 0.731], ["N", 0.6626, 0.8258, 0.9608], ["N", 0.0057, 0.5282, 0.9597], ["O", 0.3392, 0.7937, 0.9097], ["O", 0.4831, 0.4988, 0.6675], ["La", 0.5697, 0.8682, 0.7133], ["O", 0.652, 0.8005, 0.6694], ["O", 0.3328, 0.1588, 0.9606], ["O", 0.0082, 0.143, 0.787], ["O", 0.1047, 0.6776, 0.7841], ["O", 0.3303, 0.6714, 0.9611], ["O", 0.3927, 0.1775, 0.7366], ["O", 0.6196, 0.3214, 0.8332], ["O", 0.9736, 0.9856, 0.8335], ["O", 0.2571, 0.2663, 0.7787], ["O", 0.1025, 0.9478, 0.7269], ["O", 0.0281, 0.652, 0.9075], ["O", 0.1444, 0.8076, 0.6692], ["Ti", 0.8142, 0.5099, 0.7386], ["Ti", 0.1664, 0.0275, 0.9381], ["N", 0.1557, 0.4968, 0.7184], ["O", 0.6773, 0.357, 0.665], ["O", 0.1542, 0.3925, 0.8941], ["O", 0.8285, 0.667, 0.9611], ["Ti", 0.4293, 0.2266, 0.8509], ["La", 0.9453, 0.1574, 0.9222], ["La", 0.9474, 0.8003, 0.8703], ["O", 0.16, 0.7968, 0.8456], ["O", 0.0244, 0.4023, 0.7747], ["O", 0.8441, 0.3639, 0.719], ["N", 0.4993, 0.9831, 0.9608], ["N", 0.4336, 0.0682, 0.8652], ["Ti", 0.5772, 0.8511, 0.8741], ["O", 0.7442, 0.5917, 0.8416], ["O", 0.8685, 0.8894, 0.9107], ["O", 0.5176, 0.5151, 0.9625], ["Ti", 0.7267, 0.7344, 0.9322], ["Ti", 0.5922, 0.5971, 0.8735], ["Ti", 0.2423, 0.7109, 0.8224], ["N", 0.0137, 0.6691, 0.7244], ["N", 0.6901, 0.3593, 0.959], ["O", 0.4003, 0.4843, 0.8598], ["O", 0.0106, 0.5013, 0.6684]]}, "definitions": "The barrier for holes is the channel's valence edge less the insulator's, and that for electrons is the insulator's conduction edge less the channel's. By our own rule, the glass's valence edge passes over one filled level for every 20 anions, which in oxides usually puts it 0.2 to 0.7 eV under the highest, and with nitrogen can put it further. Its conduction edge passes over up to as many empty levels that are spread over fewer than ten atoms.", "run_times": ["r²SCAN and HSE06 on the channel's crystal (8 atoms): 8 s on 16 vCPUs (Intel Xeon).", "melt, quench and vibrations of the glass with PET-MAD, 6 runs (109 atoms): 1,960 to 2,066 s each on 4 vCPUs (AMD EPYC).", "r²SCAN relaxation of the glass in the DFT code, 6 runs (109 atoms): 260 to 819 s each on 16 vCPUs (AMD EPYC, Intel Xeon).", "levels of the glass in the DFT code, once with HSE06 and twice with dielectric-dependent PBE0, 6 runs (109 atoms): 395 to 1,138 s each on 16 vCPUs (AMD EPYC, Intel Xeon).", "melt and quench of the insulator on the channel with PET-MAD, 10 runs (277 atoms): 1,145 to 2,406 s each on 16 vCPUs (AMD EPYC).", "r²SCAN relaxation of the stack in the DFT code, 10 runs (373 atoms): 278 to 535 s each on 16 vCPUs (AMD EPYC, Intel Xeon)."]}